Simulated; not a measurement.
{"formula": "Ba3Au2Zn3", "space_group": "Cmcm", "property": "Mössbauer parameters", "of": {"nucleus": "197Au"}, "method": {"name": "r²SCAN", "program": "dft", "known_error": "Those of linear gold(I) were 11 to 38% too small, and those of square-planar gold(III) up to 1.9 mm/s off, most of all where the measured one is near zero."}, "notes": ["Spin–orbit coupling is left out, which can move the gradients at and beside Au. In our tests it moved some heavy elements' by next to nothing, and Bi's in Bi₂Se₃ by over half.", "The line was fitted to shifts from −1.47 to +2.45 mm/s, so one outside that range may be further off."], "values": {"sites": {"Au": {"isomer_shift_mm_per_s": null, "quadrupole_splitting_mm_per_s": 2.85, "Vzz_1e21_V_per_m2": 26.9, "asymmetry": 0.03, "Vzz_axis": "at 86° to its shortest bond (to Zn)"}}}, "structure": {"cell": {"a": 4.604, "b": 12.019, "c": 17.307}, "sites": [["Ba", "4c", 0, 0.0706, 0.25], ["Ba", "8f", 0, 0.3583, 0.0914], ["Au", "8f", 0, 0.351, 0.6157], ["Zn", "4c", 0, 0.7734, 0.25], ["Zn", "8f", 0, 0.0754, 0.0539]], "relaxed_in": "r²SCAN", "starting_structure": "a calculated one from the Alexandria database"}, "ground_state": {"method": "r²SCAN", "program": "dft", "energy_above_hull_meV_per_atom": 36, "magnetic_order": "none"}, "notes_on_the_results": {"notes": ["The parameters are for atoms at rest. Velocities are for the γ ray of 77.3 keV. The splitting has the sign of eQVzz, for the ground level's tabulated quadrupole moment Q of +547 mb (Stone, IAEA, INDC(NDS)-0833, 2021).", "At Au the isomer shift comes out as +6.01 mm/s.", "By Löwdin's projections in the DFT code, Au's d orbitals hold 9.73 electrons, and dxy + dx²−y² − (dxz + dyz)/2 − dz² is −0.01, with z along the axis of Vzz. These counts move charge from anions to cations, so they compare only between sites with like neighbours, and to about 0.03 electron. A positive imbalance makes Vzz more positive, but uneven p orbitals, which aren't counted, often outweigh it.", "The isomer shift is against a source in Pt, from the density at the nucleus by a straight line that is fitted to the measured shifts of 12 sites. It misses those by nearly a fifth of their range, so the shift isn't given as a value."]}, "run_times": {"this_property": ["r²SCAN single point with electric field gradients (16 atoms, 480 k-points): 2.8 min on 4 vCPUs (Intel Xeon).", "r²SCAN single point with electric field gradients on a coarser k-mesh as a check (16 atoms, 192 k-points): 1.8 min on 4 vCPUs (Intel Xeon).", "r²SCAN single point (16 atoms, 192 k-points): 31 s on 16 vCPUs (AMD EPYC).", "Together these used 26 vCPU-minutes."]}}